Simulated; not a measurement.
{"material": "A free film of rutile (P4₂/mnm) SnO2 with (101) faces, 6 layers of cations thick, at its crystal's own lattice, with 1 × (O replaced by 2 F) on each face of the cell", "series": ["A free film of rutile (P4₂/mnm) SnO2 with (101) faces, 6 layers of cations thick, at its crystal's own lattice, with both faces ended alike. What changes is the ending."], "method": "Plane-wave PAW DFT in VASP 6.6.1, with static nuclei and a 600 eV cutoff, on a neutral periodic film of Sn12O22F4 with 14 Å of vacuum and a dipole correction. It was cut from the crystal's r²SCAN+rVV10 structure (indexed on a cell of 4.748, 4.748 and 3.201 Å at 90.0°, 90.0° and 90.0°), with a face of 4.748 × 5.726 Å at 90.0°. Energies are on a 2×3 k-mesh that is shifted off Γ. Levels are on a 4×4 one with Γ, which can miss a band's edge, and so are HSE06's energies, as differences from r²SCAN+rVV10's. One-shot HSE06 is HSE06's energy and levels on r²SCAN+rVV10's orbitals, without self-consistency. There is no vibrational energy, substrate or electrode. The learned potential PET-MAD, with an electrostatic term of ours, relaxed 572 arrangements of a face on 2 cuts of the crystal, with the inside held, and then 40 whole films. With its steps, r²SCAN+rVV10 relaxed 3 structures, and this is the lowest that keeps the phase. The others ended +0.10 and +0.19 eV from it. No larger cell was searched, and no other phase unless the film fell into it. Every atom was free, with no symmetry. The other functionals' values are single points on that structure and on its crystal's. By our own marks, a film keeps its phase if at most a twentieth of its middle layers' bonds break, as few are new, and as vectors they lie within 0.35 Å of the crystal's on average. A bond that moves by over 1.2 Å counts as broken.", "known_errors": ["We have no measured energy for this sort of ending.", "The crystals' ionisation energies in HSE06, one-shot or self-consistent, against 9 from photoemission on oxides and GaN: 7% off on average (our mark is 10%), and 3 are too large in size; the changes between them are 71% off (mark 50%), and 24 of 27 go the right way. This missed our marks.", "A search with twice the effort, from another seed, found a lower form, by over 0.02 J/m², in 3 of 34 films with an ending or moved ions that keep their phase. The largest gain was 0.09 J/m², or 8% of their mean surface energy.", "The records give the forms so found, but a film with no such start may have missed as much.", "In PBEsol, Quantum ESPRESSO's energies for each area differ from VASP's by 1.1% on average, in 82 of our bare films.", "On average over the 16 of our bare SnO2 films that had both, one-shot HSE06 differs from self-consistent HSE06 by 1.1% in the energy for each area, +0.05 eV (+0.6%) in the ionisation energy and +0.01 eV (+0.5%) in the gap."], "thickness_at_the_crystal's_density_nm": 1.59, "r²SCAN+rVV10_phase": "Of the 36 bonds that its middle has as cut, it has broken 0, and it has made 0 new. As vectors they lie 0.02 Å from the crystal's. The coordination there is 6.0. So it keeps its phase.", "energies": {"about": "The film's energy over that of its crystal and the gases, for the area of its two faces, so it's their mean. The cell takes up 4 HF and gives off 2 H2O, as free molecules at 0 K.", "surface_energy_J_per_m2": {"r²SCAN+rVV10": 0.782, "r²SCAN": 0.612, "PBEsol": 0.619, "LDA": 0.698, "one-shot HSE06": 0.616, "spread_as_percent_of_the_main_value": 22}, "the_compound's_usual_phase": "rutile (P4₂/mnm)", "the_film's_energy_over_that_phase's_crystal_and_the_gases_meV_per_cation": {"r²SCAN+rVV10": 221.3, "r²SCAN": 173.1, "PBEsol": 175.0, "LDA": 197.3, "one-shot HSE06": 174.2}, "coverage": "3.68 × (O replaced by 2 F) per nm²", "energy_of_the_change_from_the_bare_film_eV": {"for": "each (O replaced by 2 F)", "r²SCAN+rVV10": -1.95, "r²SCAN": -1.885, "PBEsol": -1.592, "LDA": -1.871, "one-shot HSE06": -1.738, "methods_agree_on_the_sign": "yes"}}, "r²SCAN+rVV10_stress": {"about": "The film's stress beyond its crystal's, as the mean of its two faces. It's positive where a face would shrink, and x is along the cell's first axis.", "surface_stress_N_per_m": {"xx": 0.97, "yy": 1.47, "xy": -0.01}}, "levels_eV": {"the_top's_vacuum_over_the_bottom's": {"r²SCAN+rVV10": 0.0, "r²SCAN": 0.0, "PBEsol": 0.0, "LDA": 0.0}, "about_the_edges": "Against the vacuum beside each face. The film's own edges are its last filled and first empty levels, wherever in the film they lie. The crystal's edges are those of the bulk, placed by the mean potential at the middle layers' cations, so they leave out surface states and confinement.", "the_film's_own_edges": {"r²SCAN+rVV10": {"top": {"ionisation_energy": 9.1, "electron_affinity": 7.2}, "bottom": {"ionisation_energy": 9.1, "electron_affinity": 7.2}, "gap": 1.9}, "one-shot HSE06": {"top": {"ionisation_energy": 9.98, "electron_affinity": 7.0}, "bottom": {"ionisation_energy": 9.98, "electron_affinity": 7.0}, "gap": 2.99}}, "the_crystal's_edges": {"r²SCAN+rVV10": {"top": {"ionisation_energy": 9.11, "electron_affinity": 7.33}, "bottom": {"ionisation_energy": 9.11, "electron_affinity": 7.33}, "gap": 1.78}, "one-shot HSE06": {"top": {"ionisation_energy": 9.98, "electron_affinity": 7.12}, "bottom": {"ionisation_energy": 9.98, "electron_affinity": 7.11}, "gap": 2.87}}, "change_in_the_crystal's_ionisation_energy_from_the_bare_film_as_the_faces'_mean": {"r²SCAN+rVV10": 1.32, "one-shot HSE06": 1.32, "methods_agree_on_the_sign": "yes"}}, "r²SCAN+rVV10_structure": {"about": "Coordinations are Hoppe's effective ones, with their weighted bond lengths. An anion's charge is Bader's, with its hydrogens'. A face's anions are those down to 1.2 Å under its outer layer of cations.", "space_group_within_0.05_A": "P2_1", "its_cut_leaves_two_like_faces": true, "the_crystal": {"coordination": 6.0, "bond_A": 2.061, "bader_charge_e": 2.6, "anions": ["4 O on 3 cations at 2.06 Å, -1.30 e"]}, "layers_of_cations_from_the_top": {"coordination": [5.3, 6.0, 6.0, 6.0, 6.0, 5.3], "bond_A": [2.021, 2.062, 2.061, 2.061, 2.062, 2.022], "bader_charge_e": [2.6, 2.6, 2.6, 2.6, 2.6, 2.6]}, "spacings_between_them_A": [2.631, 2.661, 2.651, 2.661, 2.631], "their_changes_from_the_crystal's_percent": [-0.9, 0.3, -0.1, 0.3, -0.9], "each_face's_anions_and_any_foreign_ones_inside": {"top": ["1 F on 1 cation at 1.91 Å, -0.70 e", "1 F on 2 cations at 2.06 Å, -0.74 e", "1 O on 2 cations at 1.97 Å, -1.19 e", "2 O on 3 cations at 2.08 Å, -1.28 e"], "bottom": ["1 F on 1 cation at 1.91 Å, -0.70 e", "1 F on 2 cations at 2.06 Å, -0.74 e", "1 O on 2 cations at 1.97 Å, -1.19 e", "2 O on 3 cations at 2.08 Å, -1.28 e"]}, "cell_A": [[4.748, 0.0, 0.0], [0.0, 5.726, 0.0], [0.0, 0.0, 30.6]], "fractional_positions": {"F": "0.8130 0.0937 0.7715; 0.3228 0.9117 0.7409; 0.8222 0.2741 0.2590; 0.3123 0.0924 0.2285", "O": "0.2218 0.4288 0.7428; 0.8150 0.8345 0.6932; 0.7096 0.3408 0.6886; 0.2008 0.0986 0.6580; 0.3127 0.6053 0.6538; 0.6943 0.0197 0.6037; 0.8075 0.5222 0.6035; 0.1906 0.7925 0.5699; 0.3065 0.2883 0.5698; 0.8062 0.2093 0.5173; 0.6927 0.7085 0.5168; 0.1926 0.4773 0.4832; 0.3061 0.9765 0.4827; 0.8064 0.8976 0.4302; 0.6904 0.3933 0.4301; 0.3073 0.6637 0.3965; 0.1941 0.1661 0.3963; 0.8124 0.5805 0.3462; 0.7004 0.0872 0.3420; 0.2091 0.8451 0.3113; 0.3146 0.3514 0.3068; 0.7213 0.7570 0.2572", "Sn": "0.0195 0.1516 0.7191; 0.4972 0.6248 0.7134; 0.9967 0.8132 0.6310; 0.5027 0.3088 0.6295; 0.0009 0.5010 0.5436; 0.4985 0.9980 0.5431; 0.9984 0.1878 0.4569; 0.5008 0.6848 0.4564; 0.0025 0.8770 0.3705; 0.4964 0.3726 0.3690; 0.9967 0.5610 0.2866; 0.5189 0.0343 0.2809"}}, "run_times": ["a crystal's r²SCAN+rVV10 relaxation in VASP, with steps from PET-MAD (6 atoms): 398 s on 16 vCPUs (AMD EPYC).", "a search of the faces with the learned potential PET-MAD, 6 runs (36 to 38 atoms): 104 to 397 s each on 16 vCPUs (AMD EPYC, Intel Xeon).", "a film's r²SCAN+rVV10 relaxation in VASP, with steps from PET-MAD, 7 runs (36 to 38 atoms): 963 to 3,215 s each on 16 vCPUs (AMD EPYC, Intel Xeon).", "relaxations with the learned potential PET-MAD, 3 runs (36 to 38 atoms): 22 to 35 s each on 8 vCPUs (AMD EPYC, Intel Xeon).", "a film's single points in VASP, in r²SCAN+rVV10, r²SCAN, PBEsol and the LDA, with Bader's charges by critic2, 2 runs (36 to 38 atoms): 1,234 to 1,263 s each on 16 vCPUs (AMD EPYC).", "a film's one-shot HSE06 single point in VASP, after one in r²SCAN+rVV10, 2 runs (36 to 38 atoms): 1,550 to 1,995 s each on 16 vCPUs (AMD EPYC, Intel Xeon).", "a crystal's single points in VASP, in r²SCAN+rVV10, r²SCAN, PBEsol and the LDA, with Bader's charges by critic2 (6 atoms): 233 s on 8 vCPUs (AMD EPYC).", "a crystal's one-shot HSE06 single point in VASP, after one in r²SCAN+rVV10, 2 runs (6 atoms): 336 to 343 s each on 16 vCPUs (AMD EPYC).", "a crystal's single points in VASP, in r²SCAN+rVV10, r²SCAN, PBEsol and the LDA, with Bader's charges by critic2 (6 atoms): 265 s on 16 vCPUs (Intel Xeon).", "a molecule's r²SCAN+rVV10 relaxation in VASP, and its single points in the other functionals, 2 runs (2 to 3 atoms): 457 to 496 s each on 16 vCPUs (AMD EPYC)."]}